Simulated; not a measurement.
{"formula": "Cs4LaAc3Se8", "space_group": "R-3m", "property": "electric field gradients and quadrupole couplings", "method": {"name": "r²SCAN+rVV10", "program": "dft", "known_error": "In our tests on 74 crystals, 83 quadrupole couplings of various elements lay typically 10% from the measured ones, and within 25% four times in five, though small ones can be far off."}, "notes": ["The gradients are for atoms at rest. Vzz is the tensor's principal value of largest size. A coupling is the size of eQVzz/h, for the isotope's tabulated quadrupole moment Q (Stone, IAEA, INDC(NDS)-0833, 2021). A site's number counts its element's sites in the structure's order.", "We haven't compared a gradient at Ac with measurement, so the known error doesn't cover it.", "The values leave out spin–orbit coupling.", "The remaining notes are on the crystal's structure and ground state.", "The gap in r²SCAN+rVV10 is typically 20 to 30% too narrow, by our tests.", "With spin–orbit coupling a gap in r²SCAN+rVV10 is usually too narrow, so it needn't be nearer the real one than the gap without."], "structure": {"cell": {"a": 9.124, "c": 25.027}, "sites": [["Cs", "3a", 0, 0, 0], ["Cs", "9e", 0.5, 0, 0], ["La", "3b", 0, 0, 0.5], ["Ac", "9d", 0.5, 0, 0.5], ["Se", "6c", 0, 0, 0.2334], ["Se", "18h", 0.1633, 0.8367, 0.5655]], "relaxed_in": "r²SCAN+rVV10", "starting_structure": "a calculated one from the Alexandria database"}, "values": {"sites": {"Cs1": {"Vzz_1e21_V_per_m2": -8.94, "asymmetry": 0.0, "isotope": "133Cs", "quadrupole_coupling_size_MHz": 0.741, "highest_NQR_line_MHz": 0.159}, "Cs2": {"Vzz_1e21_V_per_m2": -10.0, "asymmetry": 0.1, "isotope": "133Cs", "quadrupole_coupling_size_MHz": 0.831, "highest_NQR_line_MHz": 0.178}, "La": {"Vzz_1e21_V_per_m2": 4.17, "asymmetry": 0.0, "Vzz_axis": "along c", "isotope": "139La", "quadrupole_coupling_size_MHz": 20.8, "highest_NQR_line_MHz": 4.45}, "Ac": {"Vzz_1e21_V_per_m2": 11.7, "asymmetry": 0.18}, "Se1": {"Vzz_1e21_V_per_m2": 0.76, "asymmetry": 0.0}, "Se2": {"Vzz_1e21_V_per_m2": 1.28, "asymmetry": 0.4}}}, "ground_state": {"method": "r²SCAN+rVV10", "program": "dft", "energy_above_hull_meV_per_atom": 2, "magnetic_order": "none"}, "run_times": {"this_property": ["r²SCAN+rVV10 single point with electric field gradients (16 atoms, 4×4×4 k-mesh): 77 s on 4 vCPUs (Intel Xeon)."]}}